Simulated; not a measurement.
{"formula": "CaGe2O5", "space_group": "C2/c", "property": "point defect", "of": {"defect": "F on O's site", "site": ["O", "4e", 0, 0.0689, 0.25]}, "method": {"name": "r²SCAN supercell at one k-point, searched from several starting structures in PBEsol, corrected for its size, and set against HSE06's band edges", "program": "VASP 6.6.1, with our DFT code for the band edges and the permittivity, and pydefect 0.10.1 for the correction"}, "notes": ["Charges from +1 to −1 were calculated, in a supercell of 80 atoms whose images lie 9.8 Å apart. There, at one mean-value k-point, away from Γ, VASP relaxed twelve defect structures with PBEsol, and then, with r²SCAN, the best at each charge that the defect held. A relaxation stops, often at its first step in the second functional, once it is predicted to gain under 4 meV more in the first or 8 meV in the second, and that gain is counted. One that runs out of steps may have up to 50 meV left. The size correction (after Kumagai and Oba) uses a static permittivity of 10.7 to 12.2 by axis. Of three sites it is on the one that is lowest at a charge of +1, by 0.40 and 0.84 eV in PBEsol. Its other charges were started only there, and on another site its levels may differ.", "The remaining notes are on the crystal's structure and ground state.", "A measured crystal that otherwise matches it is reported with a distortion to a lower symmetry, which the calculated one lacks.", "The gap in r²SCAN is typically 20 to 30% too narrow, by our tests."], "caution": "Some of these results are doubtful; see the notes after them.", "structure": {"cell": {"a": 6.558, "b": 8.786, "c": 6.887, "beta": 113.21}, "sites": [["Ca", "4e", 0, 0.3291, 0.25], ["Ge", "4a", 0, 0, 0], ["Ge", "4e", 0, 0.685, 0.25], ["O", "4e", 0, 0.0689, 0.25], ["O", "8f", 0.1055, 0.202, 0.6017], ["O", "8f", 0.1934, 0.44, 0.9267]], "relaxed_in": "r²SCAN", "starting_structure": "a calculated one from the Materials Project"}, "values": {"host_band_gap_eV": 4.63, "stable_charges": null, "transition_levels": [{"charges": "+1/0", "above_valence_band_eV": null, "below_conduction_band_eV": null}, {"charges": "0/-1", "above_valence_band_eV": null, "below_conduction_band_eV": null}], "formation_energy_with_fermi_level_at_valence_band_top_eV": {"+1": -2.37, "0": null, "-1": 6.57}, "formation_energy_with_fermi_level_in_mid_gap_eV": -0.06, "growth_for_these_energies": {"favours_the_defect": "most", "chemical_potentials_from_elements_at_0_K_eV": {"F": -4.05, "O": -2.73}, "in_equilibrium_with": ["elemental Ge", "solid CaF₂ from the Materials Project", "solid GeO₂ from the Materials Project"]}, "unpaired_electrons": {"+1": 0, "0": 1, "-1": 0}}, "ground_state": {"method": "r²SCAN", "program": "our DFT code", "energy_above_hull_meV_per_atom": 0, "magnetic_order": "none"}, "notes_on_the_results": {"notes": ["Aligned by the mean electrostatic potential, HSE06's valence-band top lies 0.84 eV below r²SCAN's, and its conduction-band bottom 0.33 eV above r²SCAN's, whose gap is 3.46 eV with the supercell's settings. Unless it is said below, a deep level stays put while those edges move, so its depth changes by that edge's shift.", "The charges' crossing (+1/−1) lies 4.47 eV above the valence-band top.", "At a charge of +1, it has 2 Ge at 1.97 Å and 1 Ca at 2.37 Å, where O had 2 Ge at 1.82 Å and 1 Ca at 2.29 Å. At a charge of −1, it has 1 Ge at 1.82 Å and 1 Ca at 2.25 Å, where O had 2 Ge at 1.82 Å and 1 Ca at 2.29 Å (of which 1 Ge is now 2.39 Å away), and lies 0.6 Å off the site. At a charge of 0 the defect has the localised electron. 38% of its orbital is on one Ge, with 31% in all on four O nearby. The Ge's 5 bonds to O, of 1.78 to 1.90 Å, lengthen by between 0.02 and 0.16 Å, and its bond to F, of 1.97 Å, lengthens by 0.23 Å.", "The following capture's numbers are only for information, and aren't settled, since the energy of one of its two charges isn't. At a charge of 0 the defect can capture a hole from the valence-band top, which frees 4.32 eV. The atoms then move, by 2.6 amu^½ Å in mass-weighted distance, and give 1.52 eV to phonons, so the emission peaks at 2.80 eV. Of that relaxation, 0.36 eV is the correction for the cell's size, mostly for the ions' polarisation beyond it. The motion and its forces are only those within the cell. By the forces that set off that motion, the phonons' mean energy is 66 meV, and so the Huang–Rhys factor is 23. That makes the band 0.74 eV wide at half its height in the cold, and 0.81 eV at 300 K. The two states' parabolas cross 1.3 eV up, which is the classical barrier to capture without light. Any error in HSE06's gap passes into these energies.", "At a charge of −1 the extra electrons spread widely from each of the search's usual starting structures that settled in PBEsol, whose conduction band lies too low. So three distorted starting structures were relaxed again at a k-point where that band lies 0.90 eV higher. The lowest structure that kept those electrons localised was relaxed in r²SCAN at the usual k-point, and kept them there too.", "At a charge of 0 the electron is loosely trapped. In our tests such ones came out up to 1.1 eV deeper than in HSE06, so that charge's energy and levels aren't settled.", "These numbers aren't settled, and are only for information. The charges that came out stable are +1, 0 and −1. With the Fermi level at the valence-band top, the formation energy came out at 1.95 eV at a charge of 0. A localised carrier's energy is from an orbital of the distorted cell without it, and moves with its band edge from r²SCAN to HSE06. Counted from the valence-band top, the runs put the level (+1/0) at 4.32 eV and the level (0/−1) at 4.62 eV.", "F₂ and O₂ are taken as no richer than at 1000 K and 1 bar, and all else is at 0 K. With the Fermi level less than 2.37 eV above the valence-band top its energy is below zero, so it would form until it had pushed the Fermi level back.", "Only the nearest neighbours are listed, so longer bonds may be left out. HSE06 often makes so wide a gap too narrow, by a few tenths of an eV or, in the widest, by over 2 eV, so levels may lie further from one edge or both than is given, and one just inside the true gap may be missed. The edges' error also passes into the formation energies of charged states, and of those with a shallow or localised carrier.", "Another form of this crystal is 2 meV per atom lower, so this one may be unstable to a distortion that this supercell can't hold."], "on_the_method": {"known_error": "Twenty donors' levels were 0.15 eV from measured ones on average, but the seven deeper than 0.1 eV were 0.4 off and the worst 1.4; formation energies were 0.5 eV off for Schottky and Frenkel pairs, nearly all in halides, and a like calculation of neutral oxygen vacancies was 0.8 eV off."}}, "run_times": {"this_property": ["Our DFT code, r²SCAN single point (16 atoms, 48 k-points): 11 s on 4 vCPUs (Intel Xeon).", "Our DFT code, HSE06 single point with band energies (16 atoms, 30 k-points, bands at 1 k-point): 35 s on 16 vCPUs (Intel Xeon).", "Our DFT code, r²SCAN single point with band energies (16 atoms, 135 k-points, bands at 4 k-points): 22 s on 4 vCPUs (Intel Xeon).", "Our DFT code, r²SCAN DFPT Γ-point phonons, permittivity and Born charges with their ground state (16 atoms, 48 k-points, further k-points of its own for the field's response): 35 s on 16 vCPUs (AMD EPYC).", "pydefect, finite-size charge corrections, 15 runs: 1 to 3 s each on 4 vCPUs (AMD EPYC), summing to 30 s.", "Its runs, timed or not, include those on the perfect crystal, and any on an element, but not those behind its hull of competing phases."]}}